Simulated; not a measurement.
{"formula": "Ge3SiO8", "space_group": "P3_221", "property": "point defect", "of": {"defect": "Al on Ge's site", "site": ["Ge", "3a", 0.2703, 0, "2/3"]}, "method": {"name": "HSE06 supercell at one k-point, with the atoms relaxed from where r²SCAN left them after a search in PBEsol, and corrected for its size, with r²SCAN's changes of energy in a larger supercell of 144 atoms", "program": "VASP 6.6.1, with our DFT code for the band gap and the permittivities, and pydefect 0.10.1 for the correction", "known_error": "Only two deep acceptors' levels were checked, which were 0.06 and 0.13 eV deeper than measured; it binds localised holes less deeply than our study in r²SCAN, by up to 2 eV in the widest gaps; those tests had no larger supercell and no relaxation in the hybrid."}, "notes": ["The remaining notes are on the crystal's structure and ground state.", "The gap in r²SCAN is typically 20 to 30% too narrow, by our tests."], "caution": "Some of these results are doubtful; see the notes after them.", "values": {"host_band_gap_eV": 5.95, "stable_charges": null, "transition_levels": [{"charges": "+3/-1", "above_valence_band_eV": null, "below_conduction_band_eV": null}]}, "structure": {"cell": {"a": 9.944, "c": 5.6}, "sites": [["Ge", "3a", 0.2703, 0, "2/3"], ["Ge", "6c", 0.2274, 0.73, 0.0142], ["Si", "3a", 0.7774, 0, "2/3"], ["O", "6c", 0.0523, 0.7101, 0.109], ["O", "6c", 0.0579, 0.1987, 0.0944], ["O", "6c", 0.1476, 0.4494, 0.4339], ["O", "6c", 0.1943, 0.5485, 0.9233]], "relaxed_in": "r²SCAN", "starting_structure": "an ordered model of a disordered alloy, made by putting other elements into a structure from the Materials Project or the Crystallography Open Database and relaxing it with the learned potential PET-OMat"}, "ground_state": {"method": "r²SCAN", "program": "our DFT code", "energy_above_hull_meV_per_atom": 51, "magnetic_order": "none"}, "notes_on_the_results": {"notes": ["Charges from +3 to −1 were calculated, in a supercell of 72 atoms whose images lie 9.9 Å apart. There, at one mean-value k-point, away from Γ, VASP relaxed 42 defect structures with PBEsol, and then, with r²SCAN, the best at each charge that the defect held. A relaxation stops, often at its first step in the second functional, once it is predicted to gain under 4 meV more in the first or 8 meV in the second, and that gain is counted. One that runs out of steps may have up to 50 meV left. The size correction (after Kumagai and Oba) uses a static permittivity of 5.5 to 5.7 by axis. Each of two sites of Ge had its own search through the charges. The numbers here are for the site Ge1, on which the defect costs least in r²SCAN, to within 0.05 eV, at a charge of 0.", "VASP then relaxed the perfect cell and six of the defect's structures in HSE06, on the same lattice. The perfect cell's atoms moved by up to 0.02 Å, which gained 0.06 eV, and the defect's structures were given the same moves beforehand. The valence-band top is the perfect cell's highest level, moved by r²SCAN's step from its k-point to the true top. The gap of 5.95 eV is HSE06's by our DFT code on r²SCAN's structure, plus the 0.10 eV by which relaxing widened it at the cell's k-point.", "The study in r²SCAN has these doubts. At a charge of +2, but for the move of the valence-band top to HSE06's, holes are bound hardly more deeply than in the perfect crystal, if at all, and may lie on the host. So that charge isn't counted. By this method a hole also traps itself in the perfect crystal, by 0.81 eV, so no more than the rest of its depth binds it to the defect. Whether a charge more positive than 0 is stable isn't known, since that turns on an energy that this method can't give. The hybrid started only from its structures, so a level beside a charge of +2 isn't settled here either.", "With r²SCAN, VASP also relaxed the states that are stable or nearly so in a larger supercell, of 144 atoms whose images lie 11.4 Å apart, and corrected them likewise. That changed their energies by +0.88 eV at +2, +0.02 eV at 0 and −0.01 eV at −1. HSE06 wasn't run in that cell, and its energies at those charges are given the same changes.", "As the Fermi level rises through the gap, the defect's charge seems to go from +3 to −1. (+3/−1) isn't settled: at a charge of +1, a further electron may well be held like the one before it, but this method can't show by how much. The charge of −1 may not be stable at all, since the state at a charge of +1 may lie lower.", "Counting from the valence-band top, the study from r²SCAN's energies, in HSE06's gap of 5.85 eV on r²SCAN's structure, has (+2/0) unsettled at 0.37 eV; (0/−1) at 2.29 eV. That study's energy at a charge of 0 isn't plain r²SCAN's, whose self-interaction tends to spread a carrier. The trapped hole's energy is taken from its orbital, as calculated in the same structure without that carrier. Not all of that study's levels are settled.", "At a charge of −1, it has 4 O at 1.74 Å, where Ge had 4 O at 1.74 Å. At a charge of +3, with two unpaired electrons and 100% of the atoms' spin on two O, it has 4 O at 1.68 to 2.02 Å, where Ge had 4 O at 1.74 Å (of which 2 O are now 3.05 to 3.43 Å away), and lies 2.1 Å off the site, and 2 Ge atoms have moved 1.3 Å away from the defect's site, and two O have formed a bond of 1.21 Å.", "The defect's own relaxation in HSE06 gained 2.13 eV at +3, 0.06 eV at +2, 0.01 eV at 0 and 0.01 eV at −1. With self-interaction taken out, the study in r²SCAN traps a hole 2.29 eV from the valence-band top, at a charge of 0. Methods can differ by half an eV or more on such a carrier, even on one structure.", "The following capture's numbers are only for information, and aren't settled, since one of its two states isn't counted as stable. At a charge of 0 the defect can capture an electron from the conduction-band bottom, which frees 4.58 eV. The atoms then move, by 2.1 amu^½ Å in mass-weighted distance, and give 1.32 eV to phonons, so the emission peaks at 3.26 eV. Of that relaxation, 0.34 eV is the correction for the cell's size, mostly for the ions' polarisation beyond it. The motion and its forces are only those within the cell. By the forces that set off that motion, the phonons' mean energy is 85 meV, and so the Huang–Rhys factor is 16. That makes the band 0.79 eV wide at half its height in the cold, and 0.82 eV at 300 K. The two states' parabolas cross 2.0 eV up, which is the classical barrier to capture without light. Any error in HSE06's gap passes into these energies. This capture is at the level (0/−1), 1.37 eV above the valence-band top and 4.58 eV below the conduction-band bottom. That isn't among the levels above, since the state at a charge of 0 misses being stable by 0.22 eV where it comes nearest. In that state, with one unpaired electron and 71% of the atoms' spin on one O, it has 4 O at 1.71 to 1.87 Å, where Ge had 4 O at 1.74 Å.", "The levels on the other site are only for information, and are from r²SCAN's energies in the first supercell, counted from HSE06's valence-band top. On Ge2 it costs 0.01 eV more in mid-gap, and has (0/−1) at 2.31 eV.", "These further numbers aren't settled. A state at a charge of +1 isn't counted, since a carrier is held only weakly or loosely, and a distortion that wasn't calculated might trap it. If it is counted, then by HSE06's own states, at +3, +2, +1, 0 and −1, (+3/−1) lies 1.58 eV above the valence-band top, the metastable (+2/+1) lies 2.36 eV above the valence-band top and the uncounted state at a charge of +1 misses being stable by 2.20 eV.", "Each charge's spin was chosen at a k-point that splits degenerate levels, and in PBEsol unless another came close there, so a higher one may be the true one. At a charge of +3 it has moved so far that it is really an interstitial beside a vacancy. At a charge of +2 the larger supercell changed the energy by far more than is usual, so the two cells may have relaxed to different structures, and the energies and levels there are less sure. Only the nearest neighbours are listed, so longer bonds may be left out. An element's sites are numbered in the order in which the structure lists them.", "HSE06 often makes so wide a gap too narrow, by a few tenths of an eV or, in the widest, by over 2 eV, so levels may lie further from one edge or both than is given, and one just inside the true gap may be missed."]}, "run_times": {"this_property": ["Our DFT code, r²SCAN single point (36 atoms, 36 k-points): 34 s on 4 vCPUs (Intel Xeon 6975P-C).", "Our DFT code, HSE06 single point with band energies (36 atoms, 16 k-points, bands at 2 k-points): 92 s on 16 vCPUs (AMD EPYC).", "Our DFT code, r²SCAN single point with band energies (36 atoms, 36 k-points, bands at 4 k-points): 26 s on 4 vCPUs (AMD EPYC).", "Our DFT code, r²SCAN DFPT Γ-point phonons, permittivity and Born charges with their ground state (36 atoms, 36 k-points, further k-points of its own for the field's response): 3.3 min on 16 vCPUs (AMD EPYC).", "pydefect, finite-size charge corrections, 65 runs: 2 to 6 s each on 4 vCPUs, summing to 2.8 min.", "Its runs, timed or not, include those on the perfect crystal, and the semilocal search for the defect's structures."]}}